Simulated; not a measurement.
{"material": "amorphous SiO₂/largely crystalline HfO₂ with an oxide layer of 75% Pa and 25% In", "family": "dipole layers between amorphous silica and largely crystalline hafnia", "design": {"dopant": "In", "codopant": "Pa", "share": 75}, "added_cations_1e14_per_cm2": {"In": 1.81, "Pa": 5.44}, "method": "Learned potentials made this structure. NEP89 quenched the two films, and PET-MAD relaxed them, and then, with every mass set to 25 u, melted the middle of the stack at 5000 K, held it at 3200 K for 4.5 ps, cooled it to 1400 K in 9 ps and then to 100 K, and relaxed it. r²SCAN at 500 eV (PAW, Γ point, dipole correction) then relaxed it for up to 12 steps, towards 0.12 eV/Å. Atoms tagged 0 stayed where the potentials put them, and those tagged 2 moved as one body. The undoped stacks' and crystalline oxides' values were calculated beforehand in the DFT code, with the same PAW files. A threshold shift is the vacuum step of a blank, which is the same stack with a layer of HfO₂, less this stack's.", "check_against_measurements": "This method missed its check: for six elements, differences between mean shifts were 0.32 V off, where 0.25 was allowed and predicting no change gives 0.44. That supports a large change's direction, and not its size. The other quantities are unchecked. No measured shift was compared for In. No measured shift was compared for Pa.", "limits": "There is no silicon channel, gate metal or fixed charge, and the layer was put at the interface by hand. The potentials have no explicit long-range electrostatics. PET-MAD's energies favour large dipoles more than r²SCAN's do, so it probably exaggerates differences between layers. The slab's free faces can set its gap. The melt's height is fixed by an assumed volume for each oxide, which the added thickness mostly repeats.", "note": "This is one small glass. Its step scatters from glass to glass by 0.6 to 1.2 V, depending on the layer, so only the mean of many is a prediction. A state's shares are as the DFT code divides it among the atoms, and another division would give other shares.", "zero_of_the_shifts": "The blank only adds HfO₂ to HfO₂, which should shift nothing, yet its vacuum step lies 0.26 ± 0.05 V from that of the stack with no layer, for an unknown cause. So the zero of these shifts is unsure by about that much, and those from the blank were mostly more negative than the measured ones. This layer's mean shift is negative from the blank and positive from the stack with no layer, so the calculation doesn't show which way it moves a threshold.", "threshold_shift_of_all_cells_V": {"mean": -0.176, "standard_error": 0.06, "cells": 127, "mean_from_the_stack_with_no_layer": 0.085}, "r2SCAN": {"vacuum_step_hafnia_less_silica_eV": -0.556, "slab_gap_eV": 2.803, "highest_filled_state_shares": {"O": 0.95, "Si": 0.0, "Hf": 0.05, "Pa": 0.0, "In": 0.0}, "lowest_empty_state_shares": {"O": 0.14, "Si": 0.0, "Hf": 0.0, "Pa": 0.86, "In": 0.0}, "threshold_shift_V": -1.028, "largest_force_left_eV_per_angstrom": 0.068, "dopants": {"In": {"effective_coordination_number": 5.37, "oxygen_bond_angstrom": 2.117, "share_of_its_oxygens_on_Si": 0.09, "share_of_its_oxygens_on_Hf": 0.82}, "Pa": {"effective_coordination_number": 5.34, "oxygen_bond_angstrom": 2.171, "share_of_its_oxygens_on_Si": 0.47, "share_of_its_oxygens_on_Hf": 0.5}}, "Si_O_Si_bridges": 39, "oxygens_on_one_Si": 18, "O_O_bonds": 0}, "structure_from_the_learned_potentials": {"cell_angstrom": [10.5, 10.5, 30.0], "elements": "O O Si O O O O Si O O O Si O O O Si O Si Si O O O O O O O Si O Si Si O O O Si O O Si O Si O Si O O O O Si O O Si O Si O O O O Si O O Si O O Si Si O O Si Si O Si Si O O O Hf O Hf O Hf Hf Hf Hf Hf O O O O O Hf O O O O O O O Hf O Hf O Hf O Hf O O Hf O Hf O Hf O O O Hf O O O O Hf O O O O O Hf O Hf Hf O O O Hf O Hf O O O O Hf O Hf O O O O O O O O Pa O O In Pa O O O O O O Pa Pa Pa O O O In O Pa O O", "tags": "01110110011110011111010011011001010100000110011000001100011110110000110111122212122222121112121122212221112212111122212212121121121111112222212111111111111111111111111111", "positions_angstrom": [[8.967, 6.445, 8.442], [10.206, 1.097, 16.316], [9.479, 4.639, 17.301], [4.957, 6.639, 10.157], [9.405, 0.626, 8.328], [3.774, 6.646, 12.833], [9.174, 4.697, 10.475], [9.169, 3.607, 6.573], [5.308, 5.463, 5.614], [3.717, 2.644, 11.877], [5.708, 10.002, 11.175], [6.445, 9.188, 12.351], [9.498, 0.992, 10.997], [7.286, 8.563, 8.206], [1.901, 3.538, 7.855], [10.281, 1.489, 12.346], [2.303, 5.574, 15.377], [2.04, 4.342, 9.225], [8.87, 0.221, 9.747], [2.627, 9.485, 9.868], [4.008, 9.13, 7.695], [6.021, 2.255, 11.02], [6.119, 5.39, 8.047], [0.86, 5.498, 9.115], [1.5, 7.427, 11.541], [9.834, 0.779, 13.723], [3.455, 10.267, 8.69], [5.74, 9.174, 19.148], [2.059, 9.011, 11.33], [6.698, 5.622, 6.495], [3.082, 10.198, 5.533], [9.892, 3.059, 12.466], [2.336, 0.606, 7.866], [9.065, 0.778, 15.176], [7.866, 4.524, 6.148], [7.85, 4.481, 12.782], [9.377, 0.523, 6.701], [7.292, 7.122, 6.139], [1.704, 3.716, 6.252], [3.676, 7.601, 5.399], [1.979, 0.696, 6.271], [0.607, 9.64, 11.731], [3.629, 4.684, 9.371], [3.804, 6.419, 7.579], [4.608, 0.813, 9.213], [2.159, 2.989, 11.931], [5.673, 2.705, 13.646], [8.884, 2.026, 6.249], [8.414, 7.812, 9.116], [9.402, 3.874, 8.158], [4.685, 5.792, 8.77], [0.396, 0.261, 6.124], [1.634, 3.4, 10.451], [8.654, 3.855, 16.174], [2.661, 4.949, 5.689], [9.754, 5.168, 9.063], [0.123, 4.007, 5.891], [10.245, 7.851, 14.071], [5.219, 3.133, 12.147], [1.971, 4.248, 12.917], [8.137, 7.26, 10.626], [7.172, 8.71, 6.572], [9.285, 4.476, 12.057], [7.304, 0.562, 9.575], [8.358, 9.813, 6.203], [4.127, 9.036, 6.078], [3.829, 6.07, 5.996], [2.122, 2.226, 5.696], [5.007, 6.373, 11.784], [5.872, 0.824, 10.259], [5.762, 9.239, 5.906], [9.327, 9.102, 9.678], [0.143, 1.505, 20.39], [0.36, 1.826, 18.174], [6.946, 6.725, 20.395], [3.721, 9.425, 23.066], [0.22, 5.544, 24.546], [1.968, 1.589, 24.17], [4.092, 8.633, 13.997], [7.217, 4.181, 23.076], [5.403, 0.077, 20.479], [1.97, 6.841, 24.174], [8.959, 5.592, 22.594], [7.221, 7.989, 24.601], [8.957, 0.341, 22.583], [0.219, 7.987, 24.597], [1.36, 10.431, 18.684], [0.219, 4.178, 23.072], [5.597, 4.782, 15.899], [5.492, 3.789, 18.785], [7.35, 9.597, 21.001], [5.472, 8.311, 22.785], [4.812, 6.551, 18.482], [1.968, 5.59, 22.591], [4.758, 7.467, 15.588], [5.398, 5.439, 20.06], [7.216, 2.736, 24.599], [7.218, 9.427, 23.066], [8.966, 3.065, 22.782], [7.632, 8.302, 19.384], [8.968, 8.311, 22.782], [0.218, 9.426, 23.068], [7.213, 0.294, 24.54], [0.483, 9.519, 20.924], [5.697, 0.929, 15.167], [9.441, 7.304, 19.584], [8.965, 1.59, 24.168], [5.467, 3.064, 22.785], [0.471, 8.521, 19.13], [5.47, 5.593, 22.593], [3.288, 9.038, 17.395], [7.668, 1.622, 15.097], [8.884, 0.579, 20.416], [7.795, 6.424, 14.822], [3.72, 0.291, 24.539], [1.97, 3.062, 22.78], [0.219, 2.734, 24.592], [5.256, 8.468, 17.294], [5.466, 0.342, 22.581], [3.719, 7.986, 24.597], [3.719, 4.64, 20.848], [1.969, 8.312, 22.782], [2.047, 2.576, 19.447], [5.47, 6.84, 24.179], [9.975, 6.061, 16.767], [2.045, 0.615, 20.474], [5.467, 1.587, 24.169], [0.285, 3.847, 17.898], [0.341, 8.672, 17.03], [0.211, 0.294, 24.539], [7.296, 3.093, 19.168], [3.696, 10.476, 14.977], [3.77, 2.523, 17.973], [5.845, 9.788, 13.73], [10.126, 5.74, 12.624], [4.129, 1.256, 19.509], [7.216, 5.544, 24.556], [8.968, 6.842, 24.178], [3.716, 2.734, 24.599], [3.719, 4.178, 23.073], [1.966, 0.339, 22.586], [5.035, 2.16, 16.531], [3.719, 5.544, 24.548], [0.108, 4.477, 20.893], [6.974, 1.492, 20.331], [1.405, 1.607, 12.305], [1.625, 6.846, 19.342], [2.24, 1.595, 16.973], [7.081, 4.339, 14.719], [8.449, 4.735, 18.587], [3.252, 9.292, 12.341], [3.948, 5.784, 16.625], [1.956, 9.991, 16.2], [8.858, 1.907, 18.67], [7.311, 7.785, 17.461], [3.038, 4.426, 17.911], [5.946, 7.612, 12.382], [5.366, 4.785, 12.009], [7.176, 4.198, 20.845], [1.684, 6.236, 13.625], [9.664, 8.032, 12.035], [8.976, 7.763, 15.923], [9.099, 9.718, 18.99], [8.597, 9.734, 15.394], [2.234, 8.276, 14.734], [8.842, 5.605, 20.522], [5.989, 10.06, 16.495], [1.809, 4.813, 19.684], [3.601, 9.765, 20.997], [8.034, 9.351, 12.383]]}, "structure_after_r2SCAN": {"cell_angstrom": [10.5, 10.5, 30.0], "elements": "O O Si O O O O Si O O O Si O O O Si O Si Si O O O O O O O Si O Si Si O O O Si O O Si O Si O Si O O O O Si O O Si O Si O O O O Si O O Si O O Si Si O O Si Si O Si Si O O O Hf O Hf O Hf Hf Hf Hf Hf O O O O O Hf O O O O O O O Hf O Hf O Hf O Hf O O Hf O Hf O Hf O O O Hf O O O O Hf O O O O O Hf O Hf Hf O O O Hf O Hf O O O O Hf O Hf O O O O O O O O Pa O O In Pa O O O O O O Pa Pa Pa O O O In O Pa O O", "tags": "01110110011110011111010011011001010100000110011000001100011110110000110111122212122222121112121122212221112212111122212212121121121111112222212111111111111111111111111111", "positions_angstrom": [[8.967, 6.445, 8.442], [10.16, 1.02, 16.317], [9.469, 4.614, 17.298], [4.943, 6.652, 10.15], [9.405, 0.626, 8.328], [3.692, 6.636, 12.787], [9.133, 4.69, 10.45], [9.169, 3.607, 6.573], [5.308, 5.463, 5.614], [3.671, 2.613, 11.948], [5.724, 9.967, 11.145], [6.412, 9.167, 12.356], [9.44, 1.019, 11.007], [7.286, 8.563, 8.206], [1.901, 3.538, 7.855], [10.191, 1.549, 12.36], [2.32, 5.554, 15.37], [2.039, 4.337, 9.226], [8.849, 0.239, 9.741], [2.619, 9.482, 9.857], [4.008, 9.13, 7.695], [5.981, 2.236, 11.044], [6.119, 5.39, 8.047], [0.86, 5.498, 9.115], [1.451, 7.481, 11.559], [9.731, 0.823, 13.721], [3.455, 10.267, 8.69], [5.657, 9.116, 19.115], [2.052, 9.042, 11.325], [6.698, 5.622, 6.495], [3.082, 10.198, 5.533], [9.78, 3.112, 12.485], [2.336, 0.606, 7.866], [8.997, 0.745, 15.191], [7.866, 4.524, 6.148], [7.78, 4.607, 12.752], [9.377, 0.523, 6.701], [7.292, 7.122, 6.139], [1.704, 3.716, 6.252], [3.676, 7.601, 5.399], [1.979, 0.696, 6.271], [0.598, 9.694, 11.706], [3.624, 4.688, 9.372], [3.804, 6.419, 7.579], [4.608, 0.813, 9.213], [2.119, 3.0, 11.951], [5.67, 2.72, 13.654], [8.884, 2.026, 6.249], [8.414, 7.812, 9.116], [9.402, 3.874, 8.158], [4.685, 5.792, 8.77], [0.396, 0.261, 6.124], [1.635, 3.396, 10.453], [8.818, 3.822, 16.066], [2.661, 4.949, 5.689], [9.754, 5.168, 9.063], [0.123, 4.007, 5.891], [10.171, 7.806, 14.033], [5.178, 3.122, 12.162], [1.913, 4.268, 12.919], [8.139, 7.272, 10.629], [7.172, 8.71, 6.572], [9.218, 4.544, 12.038], [7.289, 0.581, 9.558], [8.358, 9.813, 6.203], [4.127, 9.036, 6.078], [3.829, 6.07, 5.996], [2.122, 2.226, 5.696], [4.955, 6.361, 11.773], [5.862, 0.814, 10.262], [5.762, 9.239, 5.906], [9.313, 9.115, 9.694], [0.056, 1.422, 20.326], [0.282, 1.802, 18.194], [6.881, 6.668, 20.379], [3.624, 9.378, 23.029], [0.123, 5.497, 24.509], [1.872, 1.541, 24.132], [4.05, 8.628, 13.995], [7.12, 4.134, 23.039], [5.307, 0.01, 20.449], [1.873, 6.794, 24.137], [8.863, 5.544, 22.557], [7.125, 7.942, 24.564], [8.86, 0.293, 22.546], [0.122, 7.939, 24.56], [1.312, 10.38, 18.629], [0.122, 4.131, 23.034], [5.63, 4.695, 15.859], [5.386, 3.74, 18.783], [7.255, 9.554, 20.967], [5.375, 8.263, 22.748], [4.8, 6.507, 18.443], [1.871, 5.543, 22.554], [4.727, 7.423, 15.547], [5.331, 5.394, 20.051], [7.12, 2.689, 24.562], [7.122, 9.38, 23.029], [8.869, 3.017, 22.745], [7.55, 8.254, 19.373], [8.872, 8.264, 22.745], [0.121, 9.379, 23.03], [7.117, 0.247, 24.503], [0.423, 9.452, 20.886], [5.616, 0.897, 15.193], [9.361, 7.247, 19.546], [8.868, 1.543, 24.131], [5.371, 3.017, 22.748], [0.391, 8.461, 19.115], [5.374, 5.546, 22.555], [3.24, 8.996, 17.358], [7.612, 1.618, 15.154], [8.772, 0.538, 20.386], [7.797, 6.303, 14.93], [3.624, 0.244, 24.502], [1.874, 3.014, 22.742], [0.123, 2.687, 24.554], [5.21, 8.418, 17.267], [5.37, 0.294, 22.544], [3.623, 7.938, 24.559], [3.644, 4.59, 20.822], [1.873, 8.264, 22.745], [1.974, 2.539, 19.458], [5.374, 6.793, 24.142], [9.945, 6.074, 16.842], [1.98, 0.556, 20.447], [5.37, 1.54, 24.132], [0.242, 3.837, 17.962], [0.282, 8.634, 17.0], [0.114, 0.246, 24.502], [7.188, 3.03, 19.121], [3.65, 10.43, 15.0], [3.681, 2.505, 17.997], [5.792, 9.803, 13.706], [10.127, 5.789, 12.54], [4.028, 1.201, 19.504], [7.119, 5.497, 24.519], [8.871, 6.794, 24.141], [3.619, 2.686, 24.561], [3.622, 4.13, 23.036], [1.869, 0.291, 22.549], [4.966, 2.105, 16.576], [3.622, 5.496, 24.511], [0.006, 4.418, 20.847], [6.86, 1.436, 20.27], [1.311, 1.653, 12.334], [1.544, 6.803, 19.347], [2.165, 1.572, 16.966], [7.157, 4.237, 14.734], [8.341, 4.673, 18.499], [3.247, 9.326, 12.329], [3.985, 5.684, 16.606], [1.895, 9.987, 16.238], [8.777, 1.874, 18.641], [7.275, 7.775, 17.427], [2.964, 4.417, 17.934], [5.879, 7.601, 12.4], [5.291, 4.768, 11.972], [7.09, 4.137, 20.79], [1.654, 6.232, 13.66], [9.687, 8.081, 12.0], [8.942, 7.734, 15.934], [9.009, 9.672, 18.978], [8.541, 9.694, 15.356], [2.185, 8.259, 14.69], [8.754, 5.54, 20.475], [5.959, 10.023, 16.481], [1.746, 4.78, 19.716], [3.51, 9.696, 20.959], [8.004, 9.29, 12.421]]}, "run_times": ["melt and quench of 2 cells with the learned potential PET-MAD, 64 runs (170 atoms): 4,447 to 6,312 s each on 4 vCPUs (AMD EPYC).", "r²SCAN relaxation, 128 runs (170 atoms): 335 to 3,341 s each on 16 vCPUs (AMD EPYC, Intel Xeon).", "HSE06 single point, 4 runs (170 atoms): 583 to 734 s each on 16 vCPUs (AMD EPYC)."]}